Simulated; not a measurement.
{"formula": "CuSbF6", "space_group": "Fm-3m", "property": "surface energy and work function", "of": {"face": "(1 1 1)", "termination": "half a plane of Cu, with 3 F at 1.21 Å beneath it as cut"}, "method": {"name": "r²SCAN on a slab", "program": "dft", "known_error": "In our r²SCAN tests, work functions were 0.2 eV too low on average and up to 0.7 (37 faces of 16 crystals), and five elements' mean surface energies within 21% of measurement; compounds' are untested."}, "notes": ["The surface stress is rough: in our test on one face of a metal, it went from 0.8 to 1.9 N/m with the mesh and the thickness.", "The cut leaves half of one plane on each side, and a face that ends in a whole plane can have very different values.", "The cut breaks 10.6 Cu–F (2.09 Å) bonds per nm², for the two new faces together.", "The slab is bare and stoichiometric. A learned potential (PET-OMat) chose its cut and starting positions, from which r²SCAN relaxed it, with its middle held. A reconstruction may have been missed, and no other thickness was tried.", "The values leave out spin–orbit coupling.", "The remaining notes are on the crystal's structure and ground state.", "r²SCAN puts Cu's and Ag's filled d levels too high, so such a compound's gap is typically 1 to 2 eV too narrow, and can close."], "caution": "Some of these results are doubtful; see the notes after them.", "values": {"surface_energy_J_per_m2": 0.31, "work_function_eV": 5.57, "tensile_surface_stress_averaged_over_directions_N_per_m": -0.3, "outer_atoms_move_out_from_slab_middle_A": {"Cu": -1.16}}, "structure": {"cell": {"a": 8.066}, "sites": [["Cu", "4a", 0, 0, 0], ["Sb", "4b", 0.5, 0.5, 0.5], ["F", "24e", 0.259, 0, 0]], "relaxed_in": "r²SCAN", "starting_structure": "a calculated one, made by putting other elements into a structure from the Materials Project or the Crystallography Open Database and relaxing it with the learned potential PET-OMat", "slab": {"atoms": 48, "thickness_A": 14.0, "surface_cell": {"a": 5.7, "b": 9.88, "gamma": 90.0}}}, "ground_state": {"method": "r²SCAN", "program": "dft", "energy_above_hull_meV_per_atom": 62, "magnetic_order": "none"}, "notes_on_the_results": {"notes": ["Relaxing moves Cu atoms by up to 1.2 Å, so the values are of a face that has rearranged, and may no longer end as it was cut.", "The atoms of so soft a crystal can stay where the learned potential left them, with forces under the limit, so the outer atoms' moves are unsure."]}, "run_times": {"this_property": ["The learned potential PET-OMat, first guess at the structure, which DFT may not use (8 atoms): 8 s on 4 vCPUs (Intel Xeon).", "The learned potential PET-OMat, screening and relaxations of candidate slabs, 3 runs (at most 112 atoms): from 57 s (1 face) to 7.7 min (8 faces) on 16 vCPUs (AMD EPYC), summing to 11 min.", "r²SCAN relaxation in a fixed cell, 3 runs (cell with vacuum): from 19 s (24 atoms, 49 k-points, 6 steps) to 49 s (48 atoms, 28 k-points, 6 steps) on 16 vCPUs (AMD EPYC), summing to 1.7 min.", "r²SCAN single point, 4 runs: from 11 s (24 atoms, 100 k-points, cell with vacuum) to 54 s (48 atoms, 60 k-points, cell with vacuum) on 16 vCPUs (AMD EPYC), summing to 2.2 min.", "r²SCAN single point, 2 runs (8 atoms): 46 s (1,700 k-points) and 95 s (1,610 k-points) on 4 vCPUs (AMD EPYC).", "Together these used 4.3 vCPU-hours.", "These runs were for 3 cuts of its faces together."]}}